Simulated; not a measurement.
{"formula": "Cs2KTl3Br6", "space_group": "C2/m", "property": "Bader charges", "method": {"name": "r²SCAN+rVV10, with Bader's analysis of the density", "program": "our DFT code", "known_error": "In our tests on over 100 crystals, our DFT code's and VASP's mean charges of an element differed by 0.01 e in the median, and by about 0.3 e at most, in perchlorates, where our DFT code's match a calculation with all the electrons."}, "notes": ["A Bader charge is not an oxidation state: in a salt it's usually smaller, and in an alloy it also counts how the atoms share the space.", "Our own script averages the atoms' charges, and gives any maximum of the density on a bond between two like atoms of a non-metal or metalloid to those atoms.", "The values leave out spin–orbit coupling.", "The remaining notes are on the crystal's structure and ground state.", "Without spin–orbit coupling, the gap in r²SCAN+rVV10 of a halide of Tl or Pb is typically about 10% too narrow.", "With spin–orbit coupling a gap in r²SCAN+rVV10 is usually too narrow, so it needn't be nearer the real one than the gap without."], "caution": "The crystal's structure or ground state is in some doubt; see the notes after the results.", "values": {"mean_charges_e": {"Cs": 0.82, "K": 0.84, "Tl": 0.66, "Br": -0.74}, "mean_basin_volumes_Å3": {"Cs": 37.2, "K": 22.6, "Tl": 33.5, "Br": 42.3}}, "structure": {"cell": {"a": 19.703, "b": 5.06, "c": 9.088, "beta": 89.87}, "sites": [["Cs", "4i", 0.3169, 0, 0.7528], ["K", "2a", 0, 0, 0], ["Tl", "2c", 0, 0, 0.5], ["Tl", "4i", 0.34, 0, 0.2528], ["Br", "4i", 0.1613, 0, -0.0207], ["Br", "4i", 0.1641, 0, 0.5148], ["Br", "4i", 0.497, 0, 0.2466]], "relaxed_in": "r²SCAN+rVV10", "starting_structure": "a calculated one from the Alexandria database"}, "ground_state": {"method": "r²SCAN+rVV10", "program": "our DFT code", "energy_above_hull_meV_per_atom": 36, "magnetic_order": "none"}, "notes_on_the_results": {"notes": ["The remaining notes are on the crystal's structure and ground state.", "The crystal's relaxation moved far from the starting structure."]}, "run_times": {"this_property": ["Our DFT code, r²SCAN+rVV10 single point with Bader charges (12 atoms, 80 k-points): 9 s on 16 vCPUs (AMD EPYC)."]}}